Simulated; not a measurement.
{"formula": "LaCu3S3", "space_group": "P-31m", "property": "lattice thermal conductivity", "of": {"temperature_K": 600}, "method": {"name": "the phonons' Boltzmann equation with three-phonon, four-phonon and isotope scattering, and wave-like tunnelling between branches, on forces from r²SCAN", "program": "The DFT code, phono3py 4.13 and FourPhonon 1.3, with our own scripts for the force constants", "known_error": "In our tests near 300 K, some in PBEsol, crystals that were too anharmonic for this method or had imaginary modes came out at 0.3 to 4 times the measured value."}, "notes": ["The crystal is taken as perfectly ordered, and any mixing of its elements on one kind of site, as in a solid solution, would usually lower the conductivity, and greatly if their masses differ widely.", "Wavevectors q are in the reciprocal axes of the conventional cell.", "The remaining notes are on the crystal's structure and ground state.", "r²SCAN puts Cu's and Ag's filled d levels too high, so such a compound's gap is typically 0.6 to 1.1 eV too narrow, and can close."], "caution": "Some of these results are doubtful; see the notes after them.", "values": {"conductivity_W_per_m_K": null}, "structure": {"cell": {"a": 6.75, "c": 6.672}, "sites": [["La", "2c", "1/3", "2/3", 0], ["Cu", "6k", 0.34, 0, 0.3729], ["S", "6k", 0.3296, 0, 0.7318]], "relaxed_in": "r²SCAN", "starting_structure": "a guess, made by putting other elements into another crystal's structure, and relaxing or resizing it with learned potentials"}, "ground_state": {"method": "r²SCAN", "program": "dft", "energy_above_hull_meV_per_atom": 38, "magnetic_order": "none"}, "notes_on_the_results": {"notes": ["The conductivity isn't settled, since in displacements as large as thermal motion's at 600 K the cubic forces are 32.3% of the harmonic ones, and we trust force constants of the lattice at rest only up to 30%. The fitted force constants give no imaginary phonon.", "Its phonons' widths are on average 13.2% of their frequencies, where we trust this perturbation theory only up to 8%. Without four-phonon scattering, whose calculated rates are unsure once they are so high, the mean width would be 6.2%. The solution itself came to 0.77 W/(m K), as a mean over directions. That and the figures below may be far off, and count as no values. In our tests, crystals that were too anharmonic mostly came out at 0.4 to 0.9 times their measured conductivities, but CuI at 4 times. The force constants were fitted to the forces in 86 randomly displaced supercells, with Born charges found by perturbation theory with r²SCAN.", "By direction, the solution came to 0.81 W/(m K) in the plane of a and b, and 0.70 along c.", "The heat capacity is 2.17 MJ/(m³ K). In displacements as large as classical thermal motion's, the cubic forces are 32% of the harmonic ones. The strongest bonds set that figure, which says little of a loosely held atom. Over all the modes, most of which carry little heat, the phonons' widths are on average 13.2% of their frequencies, and would be 6.2% without four-phonon scattering. Four-phonon collisions make 38% of the scattering of those that carry the heat.", "Half of the heat is carried by phonons below 38 cm⁻¹, and nine tenths below 74, in a spectrum that reaches 327 and whose widest gap runs from 147 to 197. Half is carried by free paths of over 8.4 nm, in modes that hold 0.54% of the heat capacity. Half is carried by phonons that are faster than 2.4 km/s, and half by those that live longer than 3.5 ps. These medians follow whichever modes still carry the heat, so more scattering can raise them.", "By frequency, in steps of 20 cm⁻¹ from zero, the shares of the heat are 7, 44, 31, 10, 3 and 1%, with 4% above 120. By branch, counted from the lowest at each wavevector, the first 6 carry 27, 32, 29, 1, 1 and 1%, and the other 36 together 8%.", "These are the 8 modes with the largest shares of the heat on this mesh of 729 wavevectors, each with its number of equivalent wavevectors, its frequency, speed and lifetime, and their joint share: branch 3 at q = (1/9, 0, 0), ×6, 31 cm⁻¹, 4.8 km/s, 8.0 ps, 8.5%; branch 3 at q = (1/9, 0, 1/9), ×12, 39 cm⁻¹, 4.2 km/s, 3.9 ps, 5.5%; branch 1 at q = (1/9, 0, 1/9), ×12, 20 cm⁻¹, 2.8 km/s, 7.9 ps, 4.7%; branch 2 at q = (1/9, 0, 1/9), ×12, 24 cm⁻¹, 2.8 km/s, 7.4 ps, 4.5%; branch 2 at q = (1/9, 0, 0), ×6, 18 cm⁻¹, 2.8 km/s, 12 ps, 4.3%; branch 3 at q = (0, 0, 1/9), ×2, 29 cm⁻¹, 5.1 km/s, 10 ps, 3.8%; branch 3 at q = (1/9, 1/9, 0), ×6, 52 cm⁻¹, 4.2 km/s, 3.6 ps, 2.2%; branch 1 at q = (1/9, 0, 0), ×6, 12 cm⁻¹, 1.9 km/s, 11 ps, 1.9%. The modes nearest Γ also stand for the longer waves that the mesh misses, so their shares, and those of the lowest frequencies, depend on the mesh. The four-phonon rates are sampled at random, so the lifetime and share of a mode that is scattered mostly that way can be far off.", "It would be 67% higher without four-phonon scattering, the same with one isotope of each element, and the same by relaxation times, which treat every collision as resisting the flow. Tunnelling between modes gives 33% of it, or 0.26 W/(m K), which is left out of the shares of the heat above. Our own correction for the longest sound waves, which phono3py's mesh samples poorly, gives 10% of the conductivity. In grains of 100 nm, whose walls scatter every phonon, it is 0.70 W/(m K), or 91% as much. That includes 0.26 W/(m K) of tunnelling, which was calculated again with the walls' scattering added to the modes' widths. Of the heat in those grains, tunnelling aside, half is carried below 42 cm⁻¹ and nine tenths below 78, and the lowest three branches carry 87%. With tunnelling, the conductivity within such a grain is 0.74 W/(m K) along a, 0.74 along b and 0.64 along c. Tunnelling isn't calculated again for the mean values without four-phonon scattering and with one isotope of each element, but is held at 0.26 W/(m K).", "By the fitted force constants, the lowest optical mode at Γ is 69 cm⁻¹, moving the atoms mostly perpendicular to c, with 83% of its kinetic energy on Cu and 17% on S; and the lowest mode of the waves that double the cell, at A, is 37 cm⁻¹, moving the atoms mostly perpendicular to c, with 46% of its kinetic energy on Cu, 36% on La and 19% on S. Under 40 cm⁻¹ the fit can be off by tens of cm⁻¹, and can hide a weak instability. A mode can be low because its atoms are heavy, so these shares needn't show which atom is held most loosely.", "At 600 K its phonons are strongly damped. Heat then also shifts their frequencies, which is left out, and can change the value by a third or more.", "A separate calculation of its harmonic spectrum, by frozen waves, found no imaginary mode at its own wavevectors."]}, "run_times": {"this_property": ["Drawing of randomly displaced supercells: 1 s on 4 vCPUs (AMD EPYC).", "r²SCAN single point, 88 runs: from 10 s (42 atoms, 9 k-points) to 45 s (70 atoms, 12 k-points) on 16 vCPUs, summing to 32 min.", "r²SCAN single point, 2 runs (42 atoms, 2×2×2 k-mesh): 31 to 34 s each on 4 vCPUs (AMD EPYC).", "r²SCAN DFPT permittivity and Born charges with their ground state (14 atoms, 4×4×4 k-mesh, further k-points of its own for the field's response): 32 s on 16 vCPUs (AMD EPYC).", "phono3py and FourPhonon, phonon Boltzmann transport with three-phonon scattering and randomly sampled four-phonon processes, after a fit of force constants to given forces (14 atoms, 729 three-phonon q-points): 3.2 min on 16 vCPUs (Intel Xeon).", "Together these used 9.6 vCPU-hours."]}}